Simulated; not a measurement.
{"formula": "RhF3", "space_group": "R-3c", "property": "point defect", "of": {"defect": "interstitial Cu"}, "method": {"name": "r²SCAN supercell at one k-point, searched from several starting structures in PBEsol, relaxed in VASP, given its energies by single points in our DFT code, corrected for its size, and set against HSE06's band edges", "program": "VASP 6.6.1 for the supercells' structures, with our DFT code for their energies, our DFT code for the band edges and the permittivity, our DFT code for the search for higher spins, and pydefect 0.10.1 for the correction", "known_error": "Twenty-nine levels of Ti to Cu, nearly all in tetrahedral semiconductors, were 0.2 eV from measured ones on average, but both in gaps of over 3.5 eV were 0.8 too high; formation energies were 0.5 eV off for Schottky and Frenkel pairs, nearly all in halides, and a like calculation of neutral oxygen vacancies was 0.8 eV off. All those tests but the oxygen vacancies' had VASP's energies for the supercells, and not our DFT code's. For those energies the cells weren't relaxed again in our DFT code, which would usually change the energies only slightly."}, "notes": ["Charges from +3 to −3 were calculated, in a supercell of 64 atoms whose images lie 9.8 Å apart. There, at one mean-value k-point, away from Γ, VASP relaxed 22 defect structures with PBEsol, and then, with r²SCAN, the best at each charge that the defect held. A relaxation stops, often at its first step in the second functional, once it is predicted to gain under 4 meV more in the first or 8 meV in the second, and that gain is counted. One that runs out of steps may have up to 50 meV left. The size correction (after Kumagai and Oba) uses a static permittivity of 6.4 to 7.3 by axis.", "Where Cu has a partly filled d or f shell, its levels are less sure, since r²SCAN misplaces such a shell. This method has missed carriers that trap themselves on low-spin Co in its oxides, so it may miss one on Rh here, and a level near a band edge may in truth be deeper.", "F₂ is taken as no richer than at 1000 K and 1 bar, and all else is at 0 K.", "The remaining notes are on the crystal's structure and ground state.", "In our tests on compounds of Rh, Ir, Pd, Pt or Au with oxygen or a halogen, the gap in r²SCAN was typically 30 to 50% narrower than HSE06's, which may itself be too wide."], "caution": "Some of these results are doubtful; see the notes after them.", "structure": {"cell": {"a": 4.884, "c": 13.603}, "sites": [["Rh", "6b", 0, 0, 0], ["F", "18e", 0.3344, 0, 0.25]], "relaxed_in": "r²SCAN", "starting_structure": "a measured one from the Crystallography Open Database"}, "values": {"host_band_gap_eV": 3.15, "stable_charges": null, "transition_levels": [{"charges": "+1/0", "above_valence_band_eV": null, "below_conduction_band_eV": null}], "formation_energy_with_fermi_level_at_valence_band_top_eV": {"+1": 0.85, "0": null}, "formation_energy_with_fermi_level_in_mid_gap_eV": 2.42, "growth_for_these_energies": {"favours_the_defect": "most", "chemical_potentials_from_elements_at_0_K_eV": {"Cu": -0.67}, "in_equilibrium_with": ["elemental Rh", "solid CuF₂ from the Materials Project"]}, "unpaired_electrons": {"+1": 0, "0": 1}}, "ground_state": {"method": "r²SCAN", "program": "our DFT code", "energy_above_hull_meV_per_atom": 0, "magnetic_order": "none"}, "notes_on_the_results": {"notes": ["Aligned by the mean electrostatic potential, HSE06's valence-band top lies 1.29 eV below r²SCAN's, and its conduction-band bottom 0.55 eV above r²SCAN's, whose gap is 1.31 eV with the supercell's settings. Unless it is said below, a deep level stays put while those edges move, so its depth changes by that edge's shift.", "The formation energies and levels are from single points in our DFT code with r²SCAN, at the same k-point, on the structures that VASP relaxed: the perfect cell's and the defect's at charges of +1, 0, −1, −2 and −3. The elements' energies are our DFT code's too, as the chemical potentials are. The structures, the spins, the orbitals that decide which states count and the relaxation that follows a capture are VASP's. So are r²SCAN's own gap and band edges above.", "It isn't clear whether one of its orbitals shifts with a band edge from r²SCAN to HSE06, which leaves its donor level (between 0.39 and 0.84 eV below the conduction-band bottom) and its acceptor level (between 2.66 and 3.15 eV above the valence-band top) unsettled.", "At a charge of +1, it has 6 F at 1.95 to 2.29 Å. At a charge of 0, with one unpaired electron and 73% of the atoms' spin on five Rh and one Cu, it has 6 F at 1.95 to 2.28 Å.", "From its element at 0 K, whatever else that would form, it costs 0.67 eV less.", "Where a closed shell's last filled and first empty orbitals lay close in energy and were at least partly localised, our DFT code relaxed it in r²SCAN both without spin and as a triplet. For the charge of +1, where they lay 0.40 eV apart, the triplet lies 0.64 eV higher than the closed shell. No state with opposed spins and no net moment was sought.", "At a charge of 0 the defect can capture a hole from the valence-band top, which frees 2.30 eV. Its luminescence isn't settled, since its level (+1/0) turns on whether one of its orbitals moves with a band edge, which is in doubt, so these numbers are only for information. The atoms then move, by 0.6 amu^½ Å in mass-weighted distance, and give 0.12 eV to phonons, so the emission peaks at 2.18 eV. Of that relaxation, 0.06 eV is the correction for the cell's size, mostly for the ions' polarisation beyond it. The motion and its forces are only those within the cell. They relax too little within the cell for the phonons' energy to be told from noise, but by a classical estimate the band is 0.19 eV wide at half its height at 300 K. As it came, that energy is 49 meV, for a Huang–Rhys factor of 2.5, which is only for information. The two states' parabolas cross 9.6 eV up, which is the classical barrier to capture without light. Any error in HSE06's gap passes into these energies.", "This method gives each carrier all of its band edge's move from r²SCAN to HSE06, or none of it, though a carrier may really take a part. Carriers in a wide orbital are given all of it, which raises the calculated state by 0.5 eV at a charge of −1 and 0.5 eV at −3, and may be too much. So the energy at a charge of −1 or −3 turns on that, and isn't settled. That leaves the list of stable charges unsettled.", "These further numbers aren't settled. A state at a charge of −2 isn't counted, since a carrier is too loosely held for this method to be trusted on its energy. If it is counted, then by r²SCAN's own states, at +1, 0, −1, −2 and −3, (0/−2) lies 0.01 eV below the conduction-band bottom. A carrier in a wide orbital is counted from its band edge there, and moves with it from r²SCAN to HSE06. The energy of so spread an electron depends on the cell. At its one k-point, the perfect crystal's lowest empty level lies 0.02 eV above the conduction-band bottom.", "These numbers aren't settled, and are only for information. The charges that came out stable are +1 and 0. With the Fermi level at the valence-band top, the formation energy came out at 3.15 eV at a charge of 0, 6.36 eV at −1 and 13.06 eV at −3. Counted from the valence-band top, the runs put the level (+1/0) at 2.30 eV.", "Each charge's spin was chosen at a k-point that splits degenerate levels, and in PBEsol unless another came close there or a triplet was run as above, so a higher one may be the true one. Only its likeliest places were calculated, so a lower one may have been missed. Only the nearest neighbours are listed, so longer bonds may be left out. In such a compound of Rh, HSE06's gap may be too wide as well as too narrow, and the levels' depths err with it. The edges' error also passes into the formation energies of charged states, and of those with a shallow or localised carrier."]}, "run_times": {"this_property": ["Our DFT code, r²SCAN single point, 7 runs: from 7 s (8 atoms, 100 k-points) to 42 s (65 atoms, 1 k-point, spin-polarised) on 4 vCPUs, summing to 3.4 min.", "Our DFT code, HSE06 single point with band energies (8 atoms, 196 k-points, bands at 3 k-points): 42 s on 16 vCPUs (AMD EPYC).", "Our DFT code, r²SCAN single point with band energies (8 atoms, 6×6×6 k-mesh, bands at 4 k-points): 7 s on 4 vCPUs (AMD EPYC).", "Our DFT code, r²SCAN DFPT Γ-point phonons, permittivity and Born charges with their ground state (8 atoms, 196 k-points, further k-points of its own for the field's response): 19 s on 16 vCPUs (AMD EPYC).", "pydefect, finite-size charge corrections, 26 runs: 2 to 3 s each on 4 vCPUs, summing to 57 s.", "Our DFT code, r²SCAN relaxation of a supercell's atoms, to compare its spins, 2 runs (65 atoms, 1 k-point): 53 s (2 steps) and 7.2 min (spin-polarised, 8 steps) on 4 vCPUs (Intel Xeon).", "Its runs, timed or not, include those on the perfect crystal, and any on an element, but not those behind its hull of competing phases."]}}